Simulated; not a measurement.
{"formula": "Cu2MgO4", "space_group": "I4_1/a", "property": "dielectric response", "method": {"name": "r²SCAN perturbation theory, at 0 K", "program": "dft", "known_error": "In our tests against measurements, in r²SCAN, electronic permittivities over 5, in transition metals' compounds, were typically 16% too high (12 crystals), and static ones under 20 in those compounds were 13% off (10, mostly measured at room temperature)."}, "notes": ["In our tests on crystals that have gaps under 1.5 eV and no Pb or Bi, the electronic permittivity was up to 40% off.", "Our six compounds of Cu had electronic permittivities 15 to 38% too high.", "The indices and the reflectance, at normal incidence, hold well below the gap and above the vibrations, and the polarisability is by Clausius and Mossotti's relation. A single permittivity is a mean over directions, and the single index and the reflectance follow from the mean electronic permittivity. The principal indices are listed lowest first, and the birefringence is their spread.", "Tensors have x along a and y in the plane of a and b, and a Born tensor is that of the atom at its site's listed position, with a row for each direction of the field.", "The listed frequencies are harmonic, at Γ and transverse, with each degenerate set given once. Stability away from Γ wasn't calculated.", "The remaining notes are on the crystal's structure and ground state.", "In our tests on oxides and fluorides of Cu or Ag that is beyond divalent, the gap in r²SCAN was typically 45 to 65% narrower than HSE06's, which may itself be too wide."], "caution": "The crystal's structure or ground state is in some doubt; see the notes after the results.", "values": {"static_permittivity": 15.5, "electronic_permittivity": 9.08, "ionic_permittivity": 6.45, "refractive_index": 3.01, "principal_refractive_indices": [2.76, 2.76, 3.465], "birefringence": 0.705, "reflectance_below_the_gap": 0.252, "electronic_polarisability_Å3_per_formula_unit": 11.7, "static_permittivity_tensor": [[11.4, 0, 0], [0, 11.4, 0], [0, 0, 23.7]], "electronic_permittivity_tensor": [[7.62, 0, 0], [0, 7.62, 0], [0, 0, 12.0]], "born_charges_e": [{"site": "Cu", "mean": 1.6, "tensor": [[2.24, 0.39, -0.11], [0.5, 0.84, 0.26], [0.74, 0.05, 1.72]]}, {"site": "Mg", "mean": 2.38, "tensor": [[2.39, -0.11, 0], [0.11, 2.39, 0], [0, 0, 2.36]]}, {"site": "O", "mean": -1.39, "tensor": [[-1.2, 0.27, 0.48], [0.16, -1.53, -0.6], [0.28, -0.45, -1.45]]}], "infrared_active_frequencies_cm-1": [128, 185, 198, 217, 242, 292, 379, 426, 586, 612, 674, 681], "permittivity_that_each_adds": [3.43, 0.02, 0.06, 0.01, 0.7, 0.7, 0.42, 0.1, 0.3, 0.03, 0.37, 0.3], "other_optical_frequencies_cm-1": [178, 185, 225, 232, 258, 316, 335, 378, 431, 498, 510, 532, 570, 577, 610, 675, 707], "highest_polar_longitudinal_frequency_cm-1": 708}, "structure": {"origin_choice": 2, "cell": {"a": 5.369, "c": 9.312}, "sites": [["Cu", "8c", 0, 0, 0], ["Mg", "4b", 0, 0.25, 0.625], ["O", "16f", 0.1568, 0.0468, 0.8272]], "relaxed_in": "r²SCAN", "starting_structure": "a calculated one from the Materials Project"}, "ground_state": {"method": "r²SCAN", "program": "dft", "energy_above_hull_meV_per_atom": 11, "magnetic_order": "none"}, "notes_on_the_results": {"notes": ["Of the 6.45 that the ions add to the mean permittivity, 3.43 comes from the vibration at 128 cm⁻¹ (kinetic energy 86% Mg), 0.70 from that at 292 cm⁻¹ (48% Cu, 34% Mg and 19% O) and 0.70 from that at 242 cm⁻¹ (51% Cu, 37% Mg and 12% O). The polar vibrations' mean frequency, weighted by what each adds and taken over inverse squares, is 165 cm⁻¹.", "The lowest optical vibration's kinetic energy is 86% Mg, and the highest one's 86% O and 14% Cu.", "The structure's symmetry forbids piezoelectricity.", "The remaining notes are on the crystal's structure and ground state.", "The crystal's relaxation moved far from the starting structure."]}, "run_times": {"this_property": ["r²SCAN DFPT Γ-point phonons, permittivity and Born charges with their ground state (14 atoms, 6×6×6 k-mesh, 6×6×6 k-mesh for the field's response in a reduced basis): 12 min on 16 vCPUs (AMD EPYC)."]}}